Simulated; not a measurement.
{"property": "adsorption energy", "adsorbate": "HfCl4", "adsorbate_name": "hafnium tetrachloride", "adsorbate_formula": "Cl4Hf", "surface": "bare ZrN(100)", "series": ["Adsorption of the compounds MCl4 on bare ZrN(100), changing the central atom M", "Adsorption of HfCl4 on the bare (100) faces of cubic nitrides and carbides, changing the compound"], "definition": "The energy of the slab with one adsorbate, less those of the relaxed clean slab and the free adsorbate, so that a negative one means binding. It has no zero-point, thermal or spin–orbit term.", "method": "Plane-wave PAW DFT, with a dipole correction and Gaussian smearing of 0.2 eV, extrapolated to none. r²SCAN+rVV10 relaxed the slabs at a cutoff of 570 eV with a shifted 2×2 mesh, and their energies are single points with a Γ-centred 3×3 mesh. rev-vdW-DF2 and vdW-DF2 each relaxed the lowest structure and its references again, with no search of its own (so a looser form may be lower in it) and with the slab scaled to its own lattice, at 510 eV (570 for vdW-DF2). The free adsorbate is in a box, at Γ with 0.01 eV of smearing. The DFT code's cutoffs are the middle of a smooth edge, and its single points have its search for lower electronic states. The slab's runs have no spin.", "slab": "The slab was cut from the bulk crystal, with 4 atomic layers. The lowest 2 are held at the bulk's places. Its cell has 52 Zr and 52 N, and one adsorbate on one side, which is 0.73 per nm².", "search": "The learned potential PET-MAD with D3 and another learned potential proposed poses from 208 starts and 48 further moves. DFT took a few steps in 5 trials, and went on to relax 2. The search was for the whole molecule, and didn't look for its reactions, whose products may lie much lower. Starts were put in contact, so a barrier may lie between the gas and a structure here.", "known_errors": "Against 5 measured energies of small molecules on RuO₂, IrO₂ and TiN, r²SCAN+rVV10 failed our check. It missed them by 0.47 eV on average (41% of their mean), mostly binding too strongly. The other methods' errors in the energies were 31% in rev-vdW-DF2, 17% in vdW-DF2 and 36% in RPBE. None of those adsorbates had Cl or Hf. Against the RPA on its own structures, on Cu, Ru, Mo and TiN, r²SCAN+rVV10 bound molecules more strongly by 0.42 eV on average (44%, in 38 cases), and atoms and radicals by 0.45 eV (12%, in 17). rev-vdW-DF2 did so by 21% and 13%. In 70 random cases, two searches that were at least as thorough as this one differed by over 0.05 eV in five (by up to 1.2 eV, or about 50%), and in a sixth only one of them found a minimum with the molecule whole. So a lower structure is missed in a few per cent or more. In 25 cases, 1.3 to 2 times the area moved the energy by 0.02 eV on average (1%), and 0.19 at most. On ten metallic faces two more held layers moved CO's and O's energies by 0.06 eV on average (2%), and by 0.13 at most.", "adsorption_energy_eV": {"r²SCAN+rVV10": -4.91, "rev-vdW-DF2": -4.36, "vdW-DF2": -3.72}, "agreement": "The 3 functionals agree on the sign. They span 1.19 eV, or 24% of r²SCAN+rVV10's value.", "log10_of_the_desorption_rate_per_s": {"about": "Only an estimate, which takes the binding energy for the barrier. Its prefactor of 1e16 per second is assumed, and could be off by two or three powers of ten. Each 0.1 eV of error in the energy is about another, and r²SCAN+rVV10 mostly binds too strongly, so the true rate is probably higher, and may lie outside the range. A reaction may come first.", "150 °C": {"r²SCAN+rVV10": -42, "range_over_the_functionals": [-42, -28]}, "300 °C": {"r²SCAN+rVV10": -27, "range_over_the_functionals": [-27, -17]}}, "in_r²SCAN+rVV10": {"geometry": {"about": "A bond here is a distance within 0.4 Å of the sum of two covalent radii, or 0.3 Å with H.", "binding": "Its Hf is bonded to 1 N of the surface; 4 of its Cl are each bonded to 1 Zr of the surface.", "bonds_to_the_surface": {"adsorbate Hf (which had bonds to 4 Cl) to surface N (which had bonds to 5 Zr)": {"ang": [2.07], "bond_index_ICOBI": [0.91]}, "adsorbate Cl (which had bonds to 1 Hf) to surface Zr (which had 5 N among its neighbours)": {"ang": [2.67, 2.67, 2.67, 2.67], "bond_index_ICOBI": [0.36, 0.36, 0.36, 0.36]}}, "height_of_its_lowest_Hf_over_the_outermost_N_and_Zr_ang": 2.24, "its_most_changed_bonds_free_and_adsorbed_ang": {"Hf–Cl": [[2.3, 2.483], [2.3, 2.483], [2.3, 2.483], [2.3, 2.483]]}, "largest_move_in_the_slab_but_for_H_ang": {"Zr": 0.18}, "shortest_distance_to_its_periodic_images_ang": 6.96}, "parts_of_the_energy_eV": {"straining_the_slab": 0.6, "straining_the_adsorbate": 2.95, "joining_the_two_in_those_shapes": -8.46}, "rVV10's_term_within_the_whole_eV": -0.68, "bader_charges_e": {"net_on_the_adsorbate's_atoms": -0.89, "at_its_closest_bonds_before_and_after": {"adsorbate Hf (which had bonds to 4 Cl)": [2.39, 2.06], "surface N (which had bonds to 5 Zr)": [-1.93, -2.03], "adsorbate Cl (which had bonds to 1 Hf)": [-0.6, -0.74], "surface Zr (which had 5 N among its neighbours)": [1.99, 2.0]}}, "dipole_of_the_free_adsorbate_debye": 0.01, "work_function_clean_and_covered_eV": [2.29, 3.15], "d_band_centre_of_the_clean_site_from_the_fermi_level_eV": {"Zr": 1.4}, "vibrations": {"about": "Harmonic and unscaled. The slab is fixed but for atoms bonded to the adsorbate (unless 6.5 or more times as heavy as their partner), so some modes are partly the slab's. The zero-point change is with all of it fixed. The adsorbed list has only modes with over 12% of their kinetic energy on the adsorbate, so it may lack the Hf–N stretching against the surface, in which mostly the slab's lighter atom moves. Modes against the surface are rough, and those under 100 cm⁻¹ aren't listed.", "free_per_cm": [398, 396, 396, 383, 103, 103, 103, 103, 103], "adsorbed_per_cm": [299, 290, 290, 273, 213, 212, 212, 200, 180, 171, 158, 158, 158, 147, 120, 120, 118], "change_of_zero_point_energy_on_adsorption_eV": 0.03}, "structure": {"about": "In Å, from the slab's nearest atom, with z along the outward normal.", "cell_ang": [[11.67, 0.0, 0.0], [0.0, 11.67, 0.0], [0.0, 0.0, 28.0]], "adsorbate": ["Hf 0.00 0.00 2.07", "Cl -2.39 -0.48 2.54", "Cl 0.48 -2.39 2.54", "Cl -0.48 2.39 2.54", "Cl 2.39 0.48 2.54"], "nearest_atoms_of_the_slab": ["N 0.00 0.00 0.00", "Zr -2.30 -0.46 -0.13", "Zr 2.30 0.46 -0.13", "Zr -0.46 2.30 -0.13", "Zr 0.46 -2.30 -0.13", "N 4.52 0.90 -0.15", "N 0.91 -4.52 -0.15", "N -4.52 -0.91 -0.14", "N -0.91 4.52 -0.15", "N 2.72 -1.81 -0.16", "N -1.81 -2.72 -0.16", "N 1.81 2.72 -0.16", "N -2.72 1.81 -0.16"]}}, "as_the_other_functionals_relaxed_it": {"rev-vdW-DF2": {"lattice_longer_by_percent": 0.0, "bond_from_its_Hf_to_N_ang": 2.08}, "vdW-DF2": {"lattice_longer_by_percent": 2.4, "bond_from_its_Hf_to_N_ang": 2.1}}, "orbital_levels_from_the_vacuum_eV": {"about": "An empty level within 1.2 eV of the vacuum is left out.", "r²SCAN+rVV10": {"free_adsorbate": {"highest_filled": -8.66, "lowest_empty": -2.77}}}, "runs_below": "They are those on the slab with its adsorbate, and any that ran out of memory. The references' had like inputs, and are left out with their warnings. The first steps were stopped after six on purpose, which the DFT code can call a failure.", "run_times": ["relaxations with a learned potential, and not DFT (109 atoms): 28 s on one shared H100.", "search for poses with the learned potential PET-MAD-S 1.6.0 and D3 (109 atoms): 754 s on 16 vCPUs (AMD EPYC).", "r²SCAN+rVV10 first steps from several poses in the DFT code, 2 runs (109 atoms): 278 to 1,401 s each on 8 vCPUs (AMD EPYC).", "r²SCAN+rVV10 relaxation (109 atoms): 295 s on 8 vCPUs (AMD EPYC).", "r²SCAN+rVV10 forces at displaced structures, for vibrations, in the DFT code (109 atoms): 6,091 s on 8 vCPUs (AMD EPYC).", "r²SCAN+rVV10 single point (109 atoms): 661 s on 16 vCPUs (AMD EPYC).", "rev-vdW-DF2 relaxation (109 atoms): 190 s on 8 vCPUs (AMD EPYC).", "rev-vdW-DF2 single point (109 atoms): 109 s on 16 vCPUs (AMD EPYC).", "vdW-DF2 relaxation (109 atoms): 267 s on 8 vCPUs (AMD EPYC).", "vdW-DF2 single point (109 atoms): 118 s on 16 vCPUs (AMD EPYC)."]}